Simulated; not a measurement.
{"formula": "BaCr2P2", "space_group": "I4/mmm", "property": "magnetic ordering temperature, exchange couplings and magnons", "method": {"name": "r²SCAN linear response, with a classical Monte Carlo", "program": "The DFT code and UppASD 6.0.2"}, "notes": ["The spins are turned slightly, with all the electrons free to relax, and the energy is mapped on E = −Σ J e·e over pairs of unit vectors, so a positive J favours parallel spins.", "The Curie–Weiss temperature is much rougher than an ordering temperature, and can have the wrong sign where couplings compete.", "A coupling's neighbours are the number of such pairs that an atom of its first site has, on average.", "The remaining notes are on the crystal's structure and ground state.", "r²SCAN can give a metal moments that are too large, or that the real one lacks, and can choose the wrong order.", "r²SCAN's large moments on Cr made several metals' volumes over 5% too large in our tests."], "caution": "Some of these results are doubtful; see the notes after them.", "structure": {"cell": {"a": 4.024, "c": 12.7}, "sites": [["Ba", "2a", 0, 0, 0], ["Cr", "4d", 0, 0.5, 0.25], ["P", "4e", 0, 0, 0.3529]], "relaxed_in": "r²SCAN", "starting_structure": "a calculated one, made by putting other elements into a structure from the Materials Project or the Crystallography Open Database and relaxing it with the learned potential PET-OMat"}, "values": {"neel_temperature_K": 548, "mean_field_temperature_K": 958, "curie_weiss_temperature_K": 776, "model_keeps_the_order": true, "magnon_bandwidth_meV": 458, "fastest_magnon_speed_km_per_s": 19, "mean_spins_with_what_they_induce_μB": {"Cr": 2.98}, "chief_couplings": [{"pair": "Cr–Cr", "distance_Å": 2.85, "neighbours": 4, "spins": "opposed", "J_meV": 7.6}, {"pair": "Cr–Cr", "distance_Å": 4.02, "neighbours": 4, "spins": "parallel", "J_meV": 79.3}, {"pair": "Cr–Cr", "distance_Å": 5.69, "neighbours": 4, "spins": "parallel", "J_meV": -23.1}, {"pair": "Cr–Cr", "distance_Å": 6.36, "neighbours": 2, "spins": "parallel", "J_meV": 4.8}, {"pair": "Cr–Cr", "distance_Å": 6.36, "neighbours": 8, "spins": "opposed", "J_meV": -3.4}, {"pair": "Cr–Cr", "distance_Å": 8.05, "neighbours": 4, "spins": "parallel", "J_meV": -5.5}, {"pair": "Cr–Cr", "distance_Å": 8.99, "neighbours": 16, "spins": "opposed", "J_meV": -1.0}, {"pair": "Cr–Cr", "distance_Å": 8.99, "neighbours": 8, "spins": "parallel", "J_meV": 0.8}]}, "ground_state": {"method": "r²SCAN", "program": "dft", "energy_above_hull_meV_per_atom": 0, "magnetic_order": "antiferromagnetic"}, "notes_on_the_results": {"notes": ["With all its spins parallel, the crystal lies 129 meV per spin above this order in r²SCAN, which is far more than in the model. So its spins don't follow the model, and none of these values can be relied on.", "In this calculation it is a metal.", "All of one atom's couplings add up to: Cr +248 meV. In such a sum each counts as positive where it favours this order. The model fades them out between 12 and 24 Å, and each sum is of the faded ones, though the chief couplings are given whole. In the model, parallel spins lie 24 meV per spin above this order, with the structure held.", "In the model this order is stable against every small turn, so no spiral, canting or other order lies lower.", "Couplings that oppose this order cancel 46% of those that favour it. The Monte Carlo's figure is sensitive to errors in that share.", "The magnons are from linear spin-wave theory without anisotropy. The long waves' speed in the slowest direction couldn't be settled. The higher magnons would be broadened by the electrons' spin flips.", "The response is on a k-mesh of 432 points, with a smearing of 0.1 eV.", "A metal's distant couplings converge slowly. In our test on 142 metals of up to 16 atoms, by the force theorem, a k-mesh 1.5 times as fine, with the couplings faded out by 36 Å, changed the mean-field temperature by a median 1%. It changed those stiffnesses and magnon speeds that we would give as values by a median 3%, and one in ten by over 14%, and it reversed the order's stability against small turns in 9 of the metals."]}, "run_times": {"this_property": ["r²SCAN single point (10 atoms, 100 k-points, spin-polarised, light settings): 7 s on 4 vCPUs (AMD EPYC).", "r²SCAN single point with exchange couplings (10 atoms, 432 k-points, spin-polarised): 5.9 min on 8 vCPUs (Intel Xeon).", "UppASD, classical Heisenberg Monte Carlo temperature scan with the model's ground state and spin waves (4 spins and 2,292 couplings per cell, supercells of some thousands of spins): 5.2 min on 4 vCPUs (AMD EPYC).", "Together these used 68 vCPU-minutes."]}}